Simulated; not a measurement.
{"formula": "MnNiSb", "space_group": "F-43m", "property": "sound speeds, the Debye temperature, and rough estimates of the thermal conductivity", "method": {"name": "Christoffel's equation for sound, starting from the crystal as relaxed in BLYP", "program": "dft", "run_in": "BLYP", "by_quantity": ["Debye temperature, longitudinal speed of sound, transverse speed of sound: BLYP, from the elastic constants"], "in_general": "The elastic constants, from strained cells in the ground state's own method, give the speeds and the Debye temperature. Cahill's model gives the conductivity of a glass, and Slack's formula a rough one for the crystal, with no scattering calculated and the anharmonicity guessed from Poisson's ratio. In our test on 51 measured crystals, with r²SCAN's elastic constants, Slack's was typically off by a factor of 2.6, either way. The ground state's own program gives the stresses. Our own scripts fit the elastic constants to them, and apply the published formulas."}, "structure": {"cell": {"a": 6.021}, "sites": [["Mn", "4a", 0, 0, 0], ["Ni", "4c", 0.25, 0.25, 0.25], ["Sb", "4b", 0.5, 0.5, 0.5]], "relaxed_in": "BLYP", "starting_structure": "a measured one from the Crystallography Open Database"}, "values": {"longitudinal_sound_speed_of_a_polycrystal_in_km/s": 4.52, "shear_sound_speed_of_a_polycrystal_in_km/s": 2.38, "Debye_mean_of_the_sound_speeds_in_km/s": 2.66, "highest_sound_speed_in_any_direction_in_km/s": 4.64, "lowest_sound_speed_in_any_direction_in_km/s": 2.17, "acoustic_impedance_of_a_polycrystal_in_MRayl": 32.4, "Debye_temperature_from_the_elastic_constants_in_K": 301, "least_lattice_thermal_conductivity_at_300_K_by_Cahill's_model_in_W/(m_K)": 0.69, "lattice_thermal_conductivity_at_300_K_by_Slack's_formula_in_W/(m_K)": null}, "notes_on_the_results": {"notes": ["Sound, from the elastic constants by the DFT code's BLYP: in a polycrystal 4.52 km/s lengthwise and 2.38 in shear, from a bulk modulus of 92.2 GPa, a shear modulus of 40.7 GPa and a density of 7.16 g/cm³. Its acoustic impedance is 32.4 MRayl.", "The three waves' speeds in km/s are 4.37, 2.54 and 2.54 along a. Over all directions they range from 2.17 to 4.64.", "Debye temperature: 301 K, from a mean speed of 2.66 km/s, which is over the single crystal's directions and weights the slowest waves most.", "Cahill's model gives 0.69 W/(m K) at 300 K for the conductivity that its lattice would have as a glass, which is roughly the least that it could have.", "In BLYP it is a metal, whose electrons carry and scatter heat, so Slack's estimate is left out."]}, "run_times": {"this_calculation": ["BLYP relaxation in a fixed cell for the elastic constants, 2 runs (3 atoms, 17×17×17 k-mesh, spin-polarised): 57 s (4 steps) and 95 s (3 steps) on 16 vCPUs (AMD EPYC).", "BLYP relaxation in a fixed cell for the elastic constants (3 atoms, 17×17×17 k-mesh, spin-polarised, 1 step): 16 s on 4 vCPUs (AMD EPYC).", "Together these used 42 vCPU-minutes."]}}